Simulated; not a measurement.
{"formula": "Na2Se3", "space_group": "Pnma", "property": "self-trapping of a carrier as a small polaron", "of": {"carrier": "hole"}, "method": {"name": "r²SCAN supercell at one k-point, searched from several distortions in PBEsol, with the carrier's self-interaction avoided by taking its energy from an orbital of the distorted, neutral cell and its forces from a run with a twentieth of it", "program": "VASP 6.6.1, with our DFT code for the permittivities", "known_error": "In 34 cases in oxides and halides, of which only three were free holes, it agreed with measurement on whether a carrier traps itself."}, "notes": ["A starting distortion around a single atom was calculated for Se, and for no other element."], "caution": "The crystal's structure or ground state is in some doubt; see the notes after the results.", "structure": {"cell": {"a": 14.012, "b": 8.409, "c": 4.204}, "sites": [["Na", "8d", 0.1216, 0.0265, 0.2003], ["Se", "4c", 0.0204, 0.25, 0.647], ["Se", "4c", 0.2455, 0.25, 0.843], ["Se", "4c", 0.3813, 0.25, 0.197]], "relaxed_in": "r²SCAN", "starting_structure": "a guess, made by putting other elements into another crystal's structure, and relaxing or resizing it with learned potentials"}, "values": {"trapping_energy_eV": 0.0}, "ground_state": {"method": "r²SCAN", "program": "our DFT code", "energy_above_hull_meV_per_atom": 0, "magnetic_order": "none"}, "notes_on_the_results": {"notes": ["The supercell has 80 atoms, and its images lie 11.9 Å apart. In that cell, at one mean-value k-point, away from Γ, VASP relaxed six starting distortions with PBEsol, in which none bound the hole, and then the likeliest of them with r²SCAN. In r²SCAN, at that k-point, the undistorted cell's highest filled orbital is 100% on Se, counting only what lies within spheres about the atoms.", "No self-trapped hole was found. From the likeliest starting structure it spread too far to count as localised in both functionals, even when the forces that it exerts on the atoms were artificially increased. So the trapping energy is given as 0. A large polaron, wider than the cell, isn't ruled out.", "The remaining notes are on the crystal's structure and ground state.", "Learned potentials relaxed some other structures of this formula and put them higher, and DFT didn't calculate them, so one may still be lower.", "At its size, the gap in r²SCAN is typically 20 to 40% too narrow, by our tests, and can be under half the real one."]}, "run_times": {"this_property": ["Our DFT code, r²SCAN single point (20 atoms, 30 k-points): 29 s on 4 vCPUs (Intel Xeon).", "Our DFT code, r²SCAN DFPT Γ-point phonons, permittivity and Born charges with their ground state (20 atoms, 48 k-points, further k-points of its own for the field's response): 3.3 min on 16 vCPUs (Intel Xeon).", "Our DFT code, r²SCAN DFPT Γ-point phonons with their ground state (20 atoms, 180 k-points): 4.6 min on 16 vCPUs (Intel Xeon).", "pydefect, finite-size charge corrections: 4 s on 4 vCPUs (AMD EPYC)."]}}